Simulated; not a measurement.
{"material": "amorphous Si₅₅B₄₅ oxynitride with 50% N", "nominal_atomic_percent": {"B": 18.6, "N": 29.34, "O": 29.34, "Si": 22.73}, "how_its_cells_were_made": "The learned potential PET-MAD-S 1.6 cooled 6 melts of about 100 atoms (starting temperature 3900 to 4300 K) at 110 to 120 K/ps, with its pressure corrected to DFT's, to 45% of their starting temperature, and then to 300 K in a few ps. VASP, in r²SCAN+rVV10 without spin, then relaxed each glass's atoms and volume at 0 K. Springs kept the hot anions from pairing. So fast a quench leaves more disorder than a real glass has, and the composition may really crystallise or unmix.", "caution": "Some of these results are doubtful; see the notes after them.", "cell": "Number 1 of 6. One cell's values scatter about the glass's.", "atoms_in_the_cell": {"B": 19, "N": 29, "O": 29, "Si": 22}, "structure": {"method": "A learned potential's quench, last relaxed in r²SCAN+rVV10 by our DFT code.", "cubic_cell_side_angstrom": 10.305, "positions_angstrom": {"B": [[4.69, 5.88, 5.18], [7.34, 9.85, 0.29], [5.39, 1.0, 4.5], [6.23, 0.78, 2.21], [3.28, 5.53, 1.68], [5.98, 9.0, 8.91], [7.53, 3.22, 2.79], [6.22, 3.57, 7.78], [5.56, 9.96, 6.62], [4.08, 10.01, 3.16], [7.17, 9.55, 4.73], [8.95, 0.87, 7.46], [0.32, 8.52, 1.85], [9.47, 6.64, 2.79], [2.82, 5.74, 6.69], [0.63, 0.83, 2.33], [8.11, 0.91, 3.51], [6.88, 5.16, 9.67], [1.51, 6.72, 0.41]], "N": [[4.17, 10.15, 6.92], [6.63, 4.21, 2.21], [4.42, 1.86, 5.09], [0.49, 7.53, 6.91], [2.22, 5.58, 7.99], [2.73, 5.91, 0.4], [7.7, 5.57, 5.61], [7.01, 4.69, 8.31], [10.05, 6.25, 4.18], [1.44, 7.74, 1.41], [9.23, 9.82, 7.25], [7.33, 1.76, 2.65], [6.27, 10.07, 1.19], [8.75, 2.13, 7.71], [3.26, 1.3, 9.12], [7.83, 6.37, 3.17], [0.38, 9.98, 1.66], [1.0, 2.82, 7.91], [6.16, 0.1, 5.34], [6.38, 9.28, 7.56], [7.63, 8.35, 5.37], [0.42, 6.33, 9.75], [9.65, 5.0, 7.54], [4.66, 9.05, 9.52], [7.83, 5.83, 0.2], [0.79, 2.02, 2.84], [8.71, 3.65, 3.57], [3.84, 8.95, 2.21], [5.15, 0.67, 3.11]], "O": [[4.6, 4.67, 4.57], [1.71, 8.01, 4.11], [9.52, 8.0, 2.38], [3.89, 4.32, 1.82], [9.85, 5.62, 1.81], [7.71, 9.88, 3.54], [9.53, 3.85, 9.89], [8.47, 0.3, 0.24], [7.12, 8.81, 9.71], [3.29, 9.99, 4.29], [8.09, 7.19, 7.74], [4.14, 6.07, 6.44], [1.97, 5.85, 5.61], [1.89, 1.17, 6.0], [3.23, 6.33, 2.78], [9.09, 1.24, 4.39], [5.74, 3.68, 6.53], [1.95, 3.49, 10.18], [0.43, 3.22, 5.27], [0.57, 1.22, 9.88], [5.46, 6.89, 4.63], [2.96, 3.55, 6.28], [10.24, 8.97, 9.45], [4.01, 3.9, 8.91], [5.84, 7.26, 1.45], [5.92, 2.39, 8.48], [5.07, 2.41, 0.59], [1.95, 9.5, 8.12], [5.68, 4.98, 0.06]], "Si": [[1.74, 2.14, 9.29], [3.35, 0.62, 5.61], [0.92, 6.98, 5.16], [9.5, 5.39, 0.24], [9.7, 3.41, 8.3], [8.08, 5.61, 7.27], [7.08, 6.91, 4.7], [4.44, 3.43, 5.61], [5.12, 8.73, 1.02], [4.56, 2.42, 9.35], [1.54, 2.73, 6.33], [0.59, 6.13, 8.03], [0.41, 8.97, 7.86], [9.99, 2.55, 3.97], [3.48, 9.98, 8.5], [8.72, 5.18, 4.29], [10.04, 10.27, 0.08], [6.92, 5.98, 1.69], [2.72, 4.75, 9.43], [2.59, 7.81, 2.7], [7.89, 8.64, 7.04], [5.3, 3.87, 1.23]]}}, "density": {"method": "The volume that VASP's r²SCAN+rVV10 gave after the learned potential's quench.", "known_error": "It was 4% from the measured density (root mean square) in 45 oxide glasses and dense films.", "g_per_cm3": 2.57}, "thermal_conductivity": {"method": "Calculated by the harmonic theory of Allen and Feldman, in r²SCAN+rVV10 without spin, by our plane-wave PAW DFT code. That relaxed the cell's atoms again at its volume, to 0.003 eV/Å, and found its force constants by perturbation theory, at 500 eV and Γ. They were interpolated to 4×4×4 wavevectors, with the long-ranged forces of the Born charges. A mode's diffusivity sums its couplings to the others by the heat flux, and we gave that sum's delta function a Gaussian's standard deviation of 2 meV, which is four spacings of the lower half of the modes. The modes have Bose–Einstein statistics, and the structure is frozen at every temperature. Anharmonicity, the long free paths of sound waves, any electrons' heat and a film's interfaces are left out.", "known_error": "It usually reads low, and it failed its check on films. For about 55 bulk oxide glasses at room temperature, it gave a median 0.8 of the measured value, and 0.65 to 1.1 for eight in ten. About a quarter of those were measured as diffusivities, which we multiplied by our own heat capacities. For 19 oxide and nitride films the median was 0.8 too, but that range was 0.5 to 1.6, and it predicted the changes between one laboratory's films no better than assuming none. In–Zn and In–Ga–Zn oxides read 0.45 to 0.75, and no oxide of Hf or Zr could be checked. Other temperatures are nearly unchecked, and the cold values can be much lower still, as Si₃N₄'s was at 100 K.", "at_300_k_w_per_m_k": 1.02, "along_x_y_and_z_at_300_k_w_per_m_k": [1.05, 0.973, 1.04], "by_temperature_w_per_m_k": {"100 K": 0.389, "150 K": 0.609, "200 K": 0.782, "250 K": 0.916, "300 K": 1.02, "400 K": 1.17, "500 K": 1.27, "600 K": 1.33}}, "dielectric_response": {"method": "Perturbation theory in r²SCAN+rVV10 by our DFT code, on a shifted 2×2×2 mesh, with the ions' part from the harmonic modes at Γ. One soft mode can dominate that part in a cell.", "known_error": "These weren't themselves checked against measurements. In 356 oxide cells both constants were a median 2% above those of a method in VASP, whose static constant erred by about 25% against measured oxides. That one was 1.6 to 1.8 times too high for five of nine films with much La or Zr, and only 0.4 to 0.6 of the four highest measured constants, those of Nb₂O₅, SrTa₂O₆, LaLuO₃ and a bismuth borate.", "electronic_dielectric_constant": 3.08, "static_dielectric_constant": 5.76, "mean_born_charges_e": {"B": 2.09, "N": -2.1, "O": -1.78, "Si": 3.32}}, "notes_on_the_results": {"caution": ["In this cell, as last relaxed in r²SCAN+rVV10 by our DFT code, boron has only two neighbours within 2 Å at 2 of 19 sites. The learned potential's fast quench often leaves such atoms, which a real glass needn't have. In r²SCAN+rVV10, cells with them typically have a harmonic mode at 1,800 to 2,100 cm⁻¹, which cells without them lack."]}, "run_times": ["r²SCAN+rVV10 relaxation, perturbation theory with a field and Allen–Feldman sums in our DFT code (99 atoms): 358 s on 16 vCPUs (AMD EPYC)."]}